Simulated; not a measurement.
{"formula": "CsCeCdSe3", "space_group": "Cmcm", "property": "the gap and the moments in a hybrid functional", "method": {"name": "a hybrid functional, starting from the crystal as relaxed in r²SCAN+rVV10", "program": "dft", "settings": {"hybrid": "B3LYP"}, "run_in": "B3LYP", "as_run": ["The DFT code calculated the crystal as relaxed in r²SCAN+rVV10, with no atom moved and in its magnetic order, in B3LYP, which has 20% exact exchange at every range, with parameters fitted to molecules."], "in_general": "Bands and any moments are made self-consistent in the hybrid from the ground state's magnetic order, with atoms held and without spin–orbit coupling. The less a crystal screens, the more exact exchange it needs. In our tests against 125 nonmagnetic solids' measured gaps, HSE06 was mostly nearer where PBE0 gave under 5 eV, which averaged 0.5 too wide. PBE0 was nearer above. Beyond 6.5 eV both fell short. The DFT code gives the levels and the moments, and our own scripts find the band edges among them."}, "notes": ["The DFT code calculated the crystal as relaxed in r²SCAN+rVV10, with no atom moved and in its magnetic order, in B3LYP, which has 20% exact exchange at every range, with parameters fitted to molecules."], "values": {"band_gap_by_B3LYP_in_eV": 3.45}, "structure": {"cell": {"a": 4.396, "b": 15.705, "c": 11.422}, "sites": [["Cs", "4c", 0, 0.2573, 0.25], ["Ce", "4a", 0, 0, 0], ["Cd", "4c", 0, 0.5404, 0.25], ["Se", "4c", 0, 0.9396, 0.25], ["Se", "8f", 0, 0.3761, 0.5527]], "relaxed_in": "r²SCAN+rVV10", "starting_structure": "a measured one from the Crystallography Open Database"}, "notes_on_the_results": {"notes": ["Band gap (B3LYP): 3.45 eV, direct. That is in the zone of the magnetic cell, which is twice as large as the crystal's primitive cell and folds its bands. r²SCAN+rVV10's own gap is 1.09 eV, and direct.", "Moments in B3LYP: Ce 1.00 (1.02 before) μB, with a net moment of 0.00 μB per formula unit."]}, "run_times": {"this_calculation": ["B3LYP single point with band energies (24 atoms, 12 k-points, bands at 6 k-points, spin-polarised): 19 min on 32 vCPUs (AMD EPYC)."]}}